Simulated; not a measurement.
{"formula": "Sc2Se3", "space_group": "C2/m", "property": "point defect", "of": {"defect": "interstitial Se"}, "method": {"name": "r²SCAN supercell at one k-point, searched from several starting structures in PBEsol, corrected for its size, and set against HSE06's band edges", "program": "VASP 6.6.1, with our DFT code for the band edges and the permittivity, and pydefect 0.10.1 for the correction"}, "notes": ["Charges from 0 to −2 were calculated, in a supercell of 50 atoms whose images lie 10.9 Å apart. There, at one mean-value k-point, away from Γ, VASP relaxed eleven defect structures with PBEsol, and then, with r²SCAN, the best at each charge that the defect held. A relaxation stops, often at its first step in the second functional, once it is predicted to gain under 4 meV more in the first or 8 meV in the second, and that gain is counted. One that runs out of steps may have up to 50 meV left. The size correction (after Kumagai and Oba) uses a static permittivity of 22 to 24 by axis.", "Only its likeliest places were calculated, so a lower one may have been missed. Only the nearest neighbours are listed, so longer bonds may be left out."], "caution": "Some of these results are doubtful; see the notes after them.", "structure": {"cell": {"a": 6.67, "b": 11.542, "c": 6.666, "beta": 109.55}, "sites": [["Sc", "2a", 0, 0, 0], ["Sc", "2d", 0, 0.5, 0.5], ["Sc", "4g", 0, 0.3339, 0], ["Se", "4i", 0.2565, 0, 0.7514], ["Se", "8j", 0.2487, 0.3362, 0.7553]], "relaxed_in": "r²SCAN", "starting_structure": "a calculated one from the Alexandria database"}, "values": {"host_band_gap_eV": 1.4, "stable_charges": [0], "further_charges_may_be_stable": true, "transition_levels": [], "formation_energy_with_fermi_level_at_valence_band_top_eV": {"0": 1.34}, "formation_energy_with_fermi_level_in_mid_gap_eV": 1.34, "growth_for_these_energies": {"favours_the_defect": "most", "chemical_potentials_from_elements_at_0_K_eV": {"Se": 0.0}, "in_equilibrium_with": ["elemental Se"]}, "opposite_growth": {"chemical_potentials_from_elements_at_0_K_eV": {"Se": -2.0}, "in_equilibrium_with": ["solid Sc₃Se₄ (structure by analogy)"], "adds_to_formation_energy_eV": 2.0}}, "ground_state": {"method": "r²SCAN", "program": "our DFT code", "energy_above_hull_meV_per_atom": 0, "magnetic_order": "none"}, "notes_on_the_results": {"notes": ["Aligned by the mean electrostatic potential, HSE06's valence-band top lies 0.20 eV below r²SCAN's, and its conduction-band bottom 0.27 eV above r²SCAN's, whose gap is 0.94 eV with the supercell's settings. Unless it is said below, a deep level stays put while those edges move, so its depth changes by that edge's shift.", "The defect is neutral at every Fermi level, with no level in the gap.", "At a charge of 0, it has 2 Se at 2.42 to 2.85 Å and 3 Sc at 2.63 to 2.83 Å, and one Se atom has moved 1.3 Å away from it.", "No run was made at a positive charge, since the search stops where PBEsol shows no level of the defect's own for more holes, so such a state isn't ruled out.", "With the Fermi level at the valence-band top, the formation energy is 5.64 eV at a charge of −2. By these runs that charge is never stable, and in a larger cell the defect may not keep it.", "Another form of this crystal is 2 meV per atom lower, so this one may be unstable to a distortion that this supercell can't hold.", "The remaining notes are on the crystal's structure and ground state.", "At its size, the gap in r²SCAN is typically 20 to 40% too narrow, by our tests, and can be under half the real one."], "on_the_method": {"known_error": "This sort of defect wasn't checked systematically, but donors' levels deeper than 0.1 eV were 0.4 eV from measured ones on average, and anion vacancies' 0.6 eV; formation energies were 0.5 eV off for Schottky and Frenkel pairs, nearly all in halides, and a like calculation of neutral oxygen vacancies was 0.8 eV off."}}, "run_times": {"this_property": ["Our DFT code, r²SCAN single point (10 atoms, 36 k-points): 6 s on 4 vCPUs (AMD EPYC).", "Our DFT code, HSE06 single point (10 atoms, 4×4×4 k-mesh): 45 s on 16 vCPUs (AMD EPYC).", "Our DFT code, r²SCAN single point with band energies (10 atoms, 84 k-points, bands at 4 k-points): 13 s on 4 vCPUs (AMD EPYC).", "Our DFT code, r²SCAN DFPT Γ-point phonons, permittivity and Born charges with their ground state (10 atoms, 4×4×4 k-mesh, 6×6×6 k-mesh for the density and further k-points of its own for the field's response): 92 s on 16 vCPUs (AMD EPYC).", "pydefect, finite-size charge corrections, 6 runs: 2 to 3 s each on 4 vCPUs (AMD EPYC), summing to 16 s.", "Its runs, timed or not, include those on the perfect crystal, and any on an element, but not those behind its hull of competing phases."]}}